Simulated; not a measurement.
{"formula": "K4PtO4", "space_group": "C2/m", "property": "altermagnetism and spin splitting", "method": {"name": "r²SCAN", "program": "dft", "known_error": "Its classing of a given order agreed with a second analysis for all 137 antiferromagnets in our tests, so it is as sure as the calculated order and structure."}, "notes": ["These values belong to the calculated collinear order, which may well not be the real one, and another order would have others.", "The values leave out spin–orbit coupling.", "The remaining notes are on the crystal's structure and ground state.", "The magnetic orders were compared without spin–orbit coupling, which is strong on Pt, and can change which is lowest.", "r²SCAN can choose the wrong magnetic order, or give one to a crystal that really has none."], "caution": "The crystal's structure or ground state is in some doubt; see the notes after the results.", "values": {"is_altermagnet": false, "largest_spin_moment_within_a_sphere_μB": 0.66}, "structure": {"cell": {"a": 9.027, "b": 6.314, "c": 6.11, "beta": 104.78}, "sites": [["K", "4i", 0.1901, 0, 0.5867], ["K", "4i", 0.3762, 0, 0.1385], ["Pt", "2a", 0, 0, 0], ["O", "8j", 0.1093, 0.2163, 0.2033]], "relaxed_in": "r²SCAN", "starting_structure": "a calculated one, made by putting other elements into a structure from the Materials Project or the Crystallography Open Database and relaxing it with the learned potential PET-OMat"}, "ground_state": {"method": "r²SCAN", "program": "dft", "energy_above_hull_meV_per_atom": 0, "magnetic_order": "antiferromagnetic"}, "notes_on_the_results": {"notes": ["In the calculated order, spins are opposed in half of the Pt–Pt pairs at 5.51 Å and in none at 6.11 Å. The real crystal's pattern can be another.", "It isn't an altermagnet, since a translation takes one spin's atoms to the other's, which makes the two spins' bands the same at every k-point. None of the orders that were searched is one.", "The remaining notes are on the crystal's structure and ground state.", "In its magnetic order, a distortion strains the crystal by up to 1.2% and shifts atoms by up to 0.04 Å, which is averaged out in the structure that is given.", "Without a U, the gap in r²SCAN of a compound with moments on an open d shell can be several times too narrow."]}}